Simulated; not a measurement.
{"formula": "Ba2Pt3Ga5", "space_group": "Ibam", "property": "plasma frequency and Fermi velocity", "method": {"name": "r²SCAN", "program": "The DFT code and BoltzTraP2 26.3.1", "known_error": "In our tests on 28 metals, its plasma frequencies missed the measured ones by 13% in the median and were mostly too high, most of all in the magnets Fe and FeSn, at 1.7 and 2.6 times the measured."}, "notes": ["BoltzTraP2 interpolated the bands from 4508 irreducible k-points. The sums over the Fermi surface are at 300 K, without spin–orbit coupling. The plasma frequency is Drude's, unscreened. All electrons are taken to have one mean free path λ, which isn't calculated. Correlations that make electrons heavier are left out."], "structure": {"cell": {"a": 10.747, "b": 12.844, "c": 6.112}, "sites": [["Ba", "8j", 0.2322, 0.3683, 0], ["Pt", "4a", 0, 0, 0.25], ["Pt", "8j", 0.1076, 0.6349, 0], ["Ga", "4b", 0.5, 0, 0.25], ["Ga", "8g", 0, 0.2256, 0.25], ["Ga", "8j", 0.1452, 0.1054, 0]], "relaxed_in": "r²SCAN", "starting_structure": "a calculated one from the Alexandria database"}, "values": {"plasma_frequency_eV": 2.94, "rms_fermi_velocity_1e5_m_per_s": 4.1, "resistivity_times_mean_free_path_1e-16_ohm_m2": 25.4, "lowest_plasma_frequency_eV": 2.16, "highest_plasma_frequency_eV": 3.4, "resistivity_times_mean_free_path_along_best_axis_1e-16_ohm_m2": 18.6, "resistivity_times_mean_free_path_along_worst_axis_1e-16_ohm_m2": 45.0}, "ground_state": {"method": "r²SCAN", "program": "dft", "energy_above_hull_meV_per_atom": 30, "magnetic_order": "none"}, "notes_on_the_results": {"notes": ["The plasma frequency is 3.40 eV along c, 3.12 along b and 2.16 along a, with a root mean square of 2.94. On their own k-mesh, these sums have 0.41 states per eV and atom at the Fermi level.", "The resistivity times λ is 18.6 × 10⁻¹⁶ Ω m² along c, 23.7 along b and 45.0 along a, with a harmonic mean of 25.4."]}, "run_times": {"this_property": ["r²SCAN single point with band energies, 16 runs (20 atoms, 135 k-points): from 21 s (bands at 98 k-points) to 4.6 min (bands at 902 k-points) on 16 vCPUs, summing to 23 min.", "BoltzTraP2, band interpolation and Boltzmann transport, 5 runs (20 atoms, 8 bands): from 4 s (38 irreducible k-points) to 26 s (1,718 irreducible k-points) on 4 vCPUs (AMD EPYC), summing to 45 s.", "BoltzTraP2, band interpolation and Boltzmann transport (20 atoms, 8 bands, 4,508 irreducible k-points): 68 s on 32 vCPUs (AMD EPYC).", "Together these used 6.7 vCPU-hours."]}}